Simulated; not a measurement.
{"formula": "TaNb6W5", "space_group": "Immm", "property": "orbital make-up of the electronic states", "method": {"name": "r²SCAN, with Löwdin's projections of the states", "program": "our DFT code", "known_error": "In our tests on 61 crystals, our DFT code and VASP agreed within 0.05 eV on a centre and 1 point on a share nine times in ten, but another choice of orbitals often changes a share by 10 to 60% of itself, and typically moves a centre by 0.1 eV, or by 0.3 for an early metal's d and 0.7 for a metal's p."}, "notes": ["Our DFT code projects the states on free atoms' orbitals, made orthogonal by Löwdin's method, and our own script averages over energy, so counts and shares are approximate.", "A shell's centre is the mean energy of the middle 80% of its filled states, over all its element's atoms, and its marks are the means around their 10% and 90% points. Its count includes its share of the bonds, so a formally empty shell has one too.", "Energies are from the Fermi level, and states are counted down to −17 eV. A shell may have gaps between its marks, so its centre is a mean and needn't be a level. Weight in a distant band can pull a mark far out, and the centre too.", "Densities of states are of both spins, and are converged to about 5%, except beside narrow peaks and in dips. Those at the Fermi level are averaged over about 0.1 eV, so beside a steep edge they take in its tail.", "The rest of the states lies in shells that aren't named, such as most elements' outer s, or in no orbital, as between the atoms. Most metals' empty p shells aren't projected on, so their neighbours' counts and shares take in part of that weight.", "These states are calculated without spin–orbit coupling, which would split Ta 5d and W 5d."], "structure": {"cell": {"a": 4.579, "b": 6.484, "c": 13.736}, "sites": [["Ta", "2a", 0, 0, 0], ["Nb", "4h", 0, 0.2459, 0.5], ["Nb", "8l", 0, 0.2521, 0.1684], ["W", "2d", 0.5, 0, 0.5], ["W", "4i", 0, 0, 0.333], ["W", "4j", 0.5, 0, 0.1655]], "relaxed_in": "r²SCAN", "starting_structure": "a calculated one from the Alexandria database"}, "values": {"filled_shells": {"Ta 5d": {"electrons_per_atom": 3.9, "centre_eV": -1.78, "lower_mark_eV": -3.8, "upper_mark_eV": -0.3}, "Nb 4d": {"electrons_per_atom": 4.3, "centre_eV": -2.05, "lower_mark_eV": -4.1, "upper_mark_eV": -0.5}, "W 5d": {"electrons_per_atom": 4.9, "centre_eV": -1.97, "lower_mark_eV": -3.8, "upper_mark_eV": -0.5}}, "states_at_the_fermi_level_per_eV_per_atom": 0.82, "mean_states_per_eV_per_atom_in_ranges_from_the_fermi_level": {"−1.5 to 0 eV": 1.27, "−0.3 to 0 eV": 0.97, "0 to 0.3 eV": 0.62, "0 to 1.5 eV": 0.45}, "shares_at_the_fermi_level_percent": {"Nb 4d": 40, "W 5d": 33, "Ta 5d": 12, "the rest": 15}, "states_at_the_fermi_level_per_eV_per_atom_of_its_element": {"Ta 5d": 1.19, "Nb 4d": 0.65, "W 5d": 0.65}}, "ground_state": {"method": "r²SCAN", "program": "our DFT code", "energy_above_hull_meV_per_atom": 35, "magnetic_order": "none"}, "repeats": [{"of": "the analysis of the shells", "report": ["Our own script projected VASP's r²SCAN states of our DFT code's structure on free atoms' orbitals, made orthogonal by Löwdin's method, so counts and shares are approximate.", "Filled states per atom, of the shells that this analysis covers, with their centre, and in brackets their mean energies around the 10% and the 90% mark: Ta 5d, 3.9 electrons at −1.77 eV (−3.82 to −0.31); Nb 4d, 4.3 electrons at −2.05 eV (−4.07 to −0.47); W 5d, 4.9 electrons at −1.96 eV (−3.82 to −0.50).", "Energies are from the Fermi level, and states are counted down to −17 eV. A shell may have gaps between its marks, and a little weight in a distant band can pull either one far out."]}, {"of": "the analysis of the Fermi level", "report": ["Our own script projected VASP's r²SCAN states of our DFT code's structure on free atoms' orbitals, made orthogonal by Löwdin's method, so counts and shares are approximate.", "States at the Fermi level, per eV and per atom of each element: Ta 5d 1.136, Nb 4d 0.622 and W 5d 0.621. So the states there are 12% Ta 5d, 40% Nb 4d, 33% W 5d and 15% in other orbitals.", "All the states, of both spins, per eV and atom: 0.782 at the Fermi level. Below it they average 0.971 over 0.3 eV and 1.277 over 1.5 eV, and above it 0.626 and 0.452.", "Within 1.5 eV of the Fermi level, and averaged over about 0.1 eV, that density is highest (1.74) at −0.70 eV, and stays above half of that from −2.28 to −0.08 eV, which reaches beyond those 1.5 eV. It is lowest (0.36) at +0.90 eV."]}], "notes_on_the_results": {"notes": ["Within 1.5 eV of the Fermi level the density of states, per eV and atom and averaged over about 0.1 eV, is highest (1.74) at −0.70 eV. It stays above half of that from −2.28 to −0.08 eV, which reaches beyond those 1.5 eV. Within 1.5 eV of the Fermi level it is lowest (0.36) at +0.90 eV."]}, "run_times": {"this_property": ["Our DFT code, r²SCAN single point with density of states (12 atoms, 8×8×8 k-mesh, 15×15×15 k-mesh for the density of states): 76 s on 16 vCPUs (AMD EPYC)."]}}